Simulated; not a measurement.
{"formula": "Ni4Cu2Zn", "space_group": "C2/m", "property": "orbital make-up of the electronic states", "method": {"name": "r²SCAN, with Löwdin's projections of the states", "program": "our DFT code", "known_error": "In our tests on 61 crystals, our DFT code and VASP agreed within 0.05 eV on a centre and 1 point on a share nine times in ten, but another choice of orbitals often changes a share by 10 to 60% of itself, and typically moves a centre by 0.1 eV, or by 0.3 for an early metal's d and 0.7 for a metal's p."}, "notes": ["Our DFT code projects the states on free atoms' orbitals, made orthogonal by Löwdin's method, and our own script averages over energy, so counts and shares are approximate.", "A shell's centre is the mean energy of the middle 80% of its filled states, over all its element's atoms, and its marks are the means around their 10% and 90% points. Its count includes its share of the bonds, so a formally empty shell has one too.", "In our tests against measurement (in arXiv:1505.05245 and arXiv:2007.11150), r²SCAN put the d states of Zn and Cd 1.6 to 3.2 eV too high.", "Energies are from the Fermi level, and states are counted down to −12 eV, or −17 for Zn 3d. A shell may have gaps between its marks, so its centre is a mean and needn't be a level. Weight in a distant band can pull a mark far out, and the centre too.", "Densities of states are of both spins, and are converged to about 5%, except beside narrow peaks and in dips. Those at the Fermi level are averaged over about 0.1 eV, so beside a steep edge they take in its tail.", "The rest of the states lies in shells that aren't named, such as most elements' outer s, or in no orbital, as between the atoms. Most metals' empty p shells aren't projected on, so their neighbours' counts and shares take in part of that weight."], "caution": "The crystal's structure or ground state is in some doubt; see the notes after the results.", "structure": {"cell": {"a": 7.874, "b": 3.537, "c": 5.599, "beta": 98.27}, "sites": [["Ni", "4i", 0.2843, 0, 0.8597], ["Ni", "4i", 0.4293, 0, 0.286], ["Cu", "4i", 0.1437, 0, 0.4308], ["Zn", "2a", 0, 0, 0]], "relaxed_in": "r²SCAN", "starting_structure": "a calculated one from the Alexandria database"}, "values": {"filled_shells": {"Ni 3d": {"electrons_per_atom": 8.9, "centre_eV": -1.79, "lower_mark_eV": -3.7, "upper_mark_eV": -0.5}, "Cu 3d": {"electrons_per_atom": 9.8, "centre_eV": -3.09, "lower_mark_eV": -4.4, "upper_mark_eV": -1.4}, "Zn 3d": {"electrons_per_atom": 10.0, "centre_eV": -7.44, "lower_mark_eV": -7.6, "upper_mark_eV": -6.7}}, "states_at_the_fermi_level_per_eV_per_atom": 0.72, "mean_states_per_eV_per_atom_in_ranges_from_the_fermi_level": {"−1.5 to 0 eV": 1.79, "−0.3 to 0 eV": 0.97, "0 to 0.3 eV": 0.76, "0 to 1.5 eV": 0.43}, "shares_at_the_fermi_level_percent": {"Ni 3d": 79, "Cu 3d": 6, "the rest": 15}, "states_at_the_fermi_level_per_eV_per_atom_of_its_element": {"Ni 3d": 1.0, "Cu 3d": 0.15, "Zn 3d": 0.012}}, "ground_state": {"method": "r²SCAN", "program": "our DFT code", "energy_above_hull_meV_per_atom": 48, "magnetic_order": "ferromagnetic", "kind_of_order_is_decided_in_this_method": false}, "notes_on_the_results": {"notes": ["Within 1.5 eV of the Fermi level the density of states, per eV and atom and averaged over about 0.1 eV, is highest (2.70) at −0.75 eV. Within 1.5 eV of the Fermi level it is lowest (0.30) at the upper end of that range.", "The remaining notes are on the crystal's structure and ground state.", "The magnetic order is undecided, since the lowest states are too close to rank with confidence. DFT often gives a metal weak moments that the real one lacks, so this one's may not be real."]}, "run_times": {"this_property": ["Our DFT code, r²SCAN single point with density of states (7 atoms, 847 k-points, 4,800-point k-mesh for the density of states, spin-polarised): 94 s on 16 vCPUs (AMD EPYC)."]}}